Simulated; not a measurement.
{"material": "amorphous Hf₀.₆Sc₀.₄O₁.₅₄N₀.₁₇ on GaN", "family": "amorphous insulators on GaN and silicon carbide", "design": {"channel": "GaN", "host": "Hf", "guest": "Sc", "share": 0.4, "nitrogen": 0.1}, "what": "one cell of amorphous Hf₀.₆Sc₀.₄O₁.₅₄N₀.₁₇", "formula": "Hf23Sc15N7O58", "method": "Quenched from the melt with the learned potential PET-MAD, which also gave the vibrations, and relaxed with its cell in r²SCAN (our DFT code). The gap with vibrations is from one snapshot, so its difference from the gap at rest is noisy. A gap is at Γ. It passes over one filled level for every 20 anions, and up to as many empty ones that are spread over fewer than ten atoms. The optical permittivity is from r²SCAN in VASP.", "check_against_measurements": {"summary": "Barriers for holes were compared with 18 photoemission values from three groups, mostly of simple oxides on GaN. A change of insulator within one group's values was 0.63 eV off, against 1.03 eV for predicting no change, but among the metal oxides alone it was hardly better than predicting no change. Barriers for electrons failed the same check (1.6 eV off, no better than no change), and oxynitrides, the interface's own dipole and the other properties are unchecked.", "properties": {"barrier for holes": {"bar": "missed, with an error in a change of 0.63 eV, where 0.5 was allowed and predicting no change gives 1.03", "least_change_taken_as_resolved": "0.65 eV"}}, "failed": {"barrier for electrons": "an error in a change of 1.63 eV, against a bar of 0.50 and 1.60 for predicting no change"}}, "known_limit": "Against 12 measured cases on GaN and SiC, ten of this method's conduction edges were within about 0.8 eV, as often high as low. MgO's was about 3 eV too low, and that of an oxide of Al and Ti 1.5 eV too high. So a change in the barrier for electrons between insulators was no better than predicting none.", "caveats": ["By our own rule, a cell is partly crystallised if its cations' strongest Bragg peak is over half a perfect crystal's. Glassy ones have 0.15 to 0.4 of it, and some lie between.", "The hybrid's gaps of these glasses can miss those of real films by about 2 eV either way. Silica's is 9.9 eV against a measured 8.9 (Afanas'ev and Stesmans, 2000), and MgO's barriers on GaN are 2.3 eV for holes and 0.1 for electrons, against a measured 1.2 and 2.8 (Supardan and colleagues, 2019)."], "quench_ps": 13.8, "partly_crystallised": false, "density_g_cm3": 7.058, "optical_permittivity_zz": 4.393, "gap_ev": {"r2scan": 3.739, "hse06": 4.674, "dielectric_dependent_pbe0": 5.234, "dielectric_dependent_pbe0_with_vibrations": 5.066}, "cations": {"Hf": {"anions_around": 6.043, "median_bond_angstrom": 2.103}, "Sc": {"anions_around": 5.733, "median_bond_angstrom": 2.127}}, "largest_force_left_ev_angstrom": 0.044, "structure_from_learned_potential": {"lattice_angstrom": [[11.092, 0.0, 0.0], [0.0, 11.092, 0.0], [0.0, 0.0, 11.092]], "sites_fractional": [["O", 0.4698, 0.792, 0.2101], ["Hf", 0.1879, 0.2294, 0.5596], ["Hf", 0.65, 0.6895, 0.3127], ["Hf", 0.8296, 0.532, 0.1279], ["O", 0.3028, 0.4422, 0.9073], ["O", 0.9673, 0.4596, 0.2407], ["O", 0.5984, 0.8034, 0.9121], ["Hf", 0.2172, 0.6128, 0.4364], ["Hf", 0.7568, 0.1554, 0.7543], ["Sc", 0.7291, 0.966, 0.9719], ["O", 0.0459, 0.8551, 0.0854], ["O", 0.0924, 0.0772, 0.5633], ["Hf", 0.4984, 0.8356, 0.7459], ["Sc", 0.2501, 0.1438, 0.2502], ["O", 0.9481, 0.1565, 0.7904], ["O", 0.7822, 0.3486, 0.1191], ["O", 0.744, 0.3307, 0.7941], ["O", 0.3724, 0.5264, 0.4732], ["Hf", 0.7081, 0.9963, 0.4976], ["O", 0.0602, 0.1405, 0.3229], ["Sc", 0.0699, 0.728, 0.2125], ["Hf", 0.9365, 0.1857, 0.4478], ["O", 0.8334, 0.0509, 0.363], ["O", 0.9792, 0.421, 0.802], ["N", 0.6395, 0.6147, 0.735], ["Sc", 0.4962, 0.2189, 0.5333], ["O", 0.1346, 0.06, 0.1281], ["Sc", 0.176, 0.9253, 0.4535], ["O", 0.4499, 0.655, 0.0073], ["Hf", 0.488, 0.5637, 0.6173], ["N", 0.0418, 0.3337, 0.508], ["O", 0.5825, 0.9683, 0.0991], ["Sc", 0.9552, 0.7779, 0.4708], ["N", 0.7315, 0.5111, 0.2968], ["O", 0.6066, 0.8668, 0.6098], ["O", 0.2159, 0.5626, 0.0857], ["O", 0.1599, 0.5938, 0.6082], ["Hf", 0.9759, 0.0021, 0.2167], ["O", 0.8688, 0.6871, 0.8096], ["O", 0.1856, 0.1147, 0.8711], ["N", 0.0316, 0.8712, 0.3361], ["Sc", 0.3671, 0.3921, 0.3345], ["Sc", 0.7208, 0.7171, 0.5984], ["O", 0.5168, 0.9958, 0.8493], ["O", 0.0675, 0.8484, 0.6061], ["O", 0.3088, 0.2363, 0.427], ["Hf", 0.1329, 0.4171, 0.1552], ["O", 0.2038, 0.4738, 0.3199], ["O", 0.6786, 0.1491, 0.9397], ["Hf", 0.2204, 0.759, 0.686], ["O", 0.4512, 0.5002, 0.2082], ["N", 0.2826, 0.3079, 0.1701], ["Sc", 0.8223, 0.5157, 0.7687], ["O", 0.0502, 0.3199, 0.0269], ["O", 0.2779, 0.7994, 0.0168], ["O", 0.5467, 0.4486, 0.9385], ["O", 0.0452, 0.9096, 0.85], ["O", 0.8121, 0.3096, 0.3951], ["O", 0.9652, 0.6388, 0.0803], ["Hf", 0.961, 0.9752, 0.7001], ["O", 0.8792, 0.5302, 0.5913], ["O", 0.5546, 0.0738, 0.4247], ["O", 0.1402, 0.6823, 0.8361], ["O", 0.8374, 0.8716, 0.5798], ["O", 0.1845, 0.3294, 0.7169], ["Hf", 0.1682, 0.9545, 0.988], ["Hf", 0.4835, 0.9646, 0.3008], ["Hf", 0.6185, 0.619, 0.9275], ["Sc", 0.2865, 0.6201, 0.9156], ["O", 0.6303, 0.133, 0.6279], ["O", 0.4848, 0.3866, 0.6498], ["Hf", 0.89, 0.4944, 0.4065], ["Sc", 0.406, 0.3942, 0.0575], ["O", 0.2328, 0.7186, 0.2837], ["Hf", 0.3528, 0.0691, 0.8048], ["O", 0.2679, 0.7791, 0.5073], ["Hf", 0.675, 0.3414, 0.2782], ["O", 0.5383, 0.3269, 0.3923], ["O", 0.3538, 0.008, 0.0004], ["Hf", 0.6842, 0.3358, 0.9686], ["O", 0.5864, 0.6458, 0.4842], ["O", 0.3557, 0.1811, 0.6602], ["Hf", 0.4579, 0.8458, 0.03], ["N", 0.3878, 0.6701, 0.736], ["O", 0.7687, 0.5095, 0.9527], ["O", 0.4271, 0.2285, 0.9062], ["O", 0.6444, 0.8693, 0.3594], ["O", 0.6933, 0.6646, 0.1217], ["O", 0.8046, 0.6896, 0.4159], ["Sc", 0.9913, 0.7372, 0.9214], ["O", 0.5618, 0.2836, 0.1132], ["O", 0.0289, 0.6257, 0.3966], ["O", 0.847, 0.9926, 0.0927], ["Hf", 0.5025, 0.1237, 0.0375], ["Sc", 0.3684, 0.3436, 0.7776], ["Hf", 0.0681, 0.2683, 0.8617], ["N", 0.3236, 0.91, 0.7272], ["O", 0.7996, 0.979, 0.8022], ["O", 0.3118, 0.9845, 0.3555], ["Sc", 0.0526, 0.459, 0.6452], ["O", 0.8498, 0.1034, 0.5922], ["O", 0.4298, 0.1052, 0.203], ["Sc", 0.3534, 0.6465, 0.177]]}, "structure_after_r2scan": {"lattice_angstrom": [[11.049, 0.077, -0.234], [0.077, 11.375, 0.008], [-0.234, 0.008, 10.873]], "sites_fractional": [["O", 0.4705, 0.7894, 0.2176], ["Hf", 0.1772, 0.2283, 0.5493], ["Hf", 0.6593, 0.6999, 0.3338], ["Hf", 0.8323, 0.5375, 0.1245], ["O", 0.2965, 0.4422, 0.8906], ["O", 0.9695, 0.4534, 0.2347], ["O", 0.5883, 0.8008, 0.9084], ["Hf", 0.2147, 0.6076, 0.4312], ["Hf", 0.7568, 0.156, 0.7608], ["Sc", 0.7237, 0.9679, 0.9714], ["O", 0.0454, 0.8532, 0.0827], ["O", 0.0908, 0.0797, 0.5762], ["Hf", 0.4968, 0.8469, 0.7405], ["Sc", 0.2494, 0.1443, 0.2523], ["O", 0.9457, 0.1596, 0.7961], ["O", 0.7678, 0.3656, 0.1242], ["O", 0.7396, 0.3297, 0.7931], ["O", 0.382, 0.5402, 0.4515], ["Hf", 0.7077, 0.9964, 0.503], ["O", 0.0638, 0.1407, 0.3363], ["Sc", 0.066, 0.7328, 0.2132], ["Hf", 0.9195, 0.1906, 0.4418], ["O", 0.8375, 0.0503, 0.3593], ["O", 0.9809, 0.4174, 0.8041], ["N", 0.6465, 0.6025, 0.7327], ["Sc", 0.4926, 0.2131, 0.5337], ["O", 0.1321, 0.0571, 0.1324], ["Sc", 0.1811, 0.9308, 0.464], ["O", 0.4517, 0.6534, 0.0179], ["Hf", 0.4932, 0.5694, 0.6174], ["N", 0.03, 0.3375, 0.5027], ["O", 0.5784, 0.9649, 0.1004], ["Sc", 0.9634, 0.7805, 0.4771], ["N", 0.7426, 0.5298, 0.3014], ["O", 0.6194, 0.8698, 0.6175], ["O", 0.253, 0.5385, 0.0879], ["O", 0.1698, 0.5868, 0.6082], ["Hf", 0.9764, 0.0048, 0.2245], ["O", 0.8679, 0.6905, 0.7846], ["O", 0.1783, 0.1073, 0.8685], ["N", 0.0373, 0.8731, 0.3406], ["Sc", 0.3674, 0.3861, 0.3406], ["Sc", 0.7433, 0.7256, 0.6281], ["O", 0.5135, 0.002, 0.8454], ["O", 0.0748, 0.8544, 0.6123], ["O", 0.3079, 0.2345, 0.4262], ["Hf", 0.1356, 0.4202, 0.1553], ["O", 0.1964, 0.4581, 0.3317], ["O", 0.6757, 0.1515, 0.9424], ["Hf", 0.2248, 0.7554, 0.6837], ["O", 0.4787, 0.4783, 0.2155], ["N", 0.2825, 0.3068, 0.173], ["Sc", 0.8161, 0.5015, 0.7632], ["O", 0.0548, 0.3158, 0.0292], ["O", 0.2761, 0.7984, 0.0044], ["O", 0.5401, 0.4502, 0.9363], ["O", 0.0442, 0.9054, 0.85], ["O", 0.8004, 0.3139, 0.3816], ["O", 0.9766, 0.6323, 0.0724], ["Hf", 0.9672, 0.9849, 0.6994], ["O", 0.8854, 0.5237, 0.5895], ["O", 0.55, 0.073, 0.4279], ["O", 0.1398, 0.6778, 0.8313], ["O", 0.8498, 0.8872, 0.5861], ["O", 0.1792, 0.3209, 0.7111], ["Hf", 0.1657, 0.9524, 0.9906], ["Hf", 0.4828, 0.9664, 0.3002], ["Hf", 0.614, 0.6172, 0.928], ["Sc", 0.2895, 0.6161, 0.9177], ["O", 0.6255, 0.1297, 0.6346], ["O", 0.4725, 0.3947, 0.642], ["Hf", 0.9023, 0.4772, 0.4055], ["Sc", 0.3958, 0.3871, 0.052], ["O", 0.2327, 0.6969, 0.2683], ["Hf", 0.3432, 0.0662, 0.7999], ["O", 0.257, 0.7724, 0.5003], ["Hf", 0.6497, 0.3746, 0.2709], ["O", 0.5393, 0.3228, 0.4003], ["O", 0.3523, 0.0018, 0.9973], ["Hf", 0.6766, 0.3372, 0.9674], ["O", 0.582, 0.6584, 0.4854], ["O", 0.3518, 0.1811, 0.6584], ["Hf", 0.4547, 0.8392, 0.0338], ["N", 0.3978, 0.6782, 0.7396], ["O", 0.7679, 0.5073, 0.9459], ["O", 0.4135, 0.2272, 0.9087], ["O", 0.6468, 0.8809, 0.3625], ["O", 0.6978, 0.6659, 0.1036], ["O", 0.8017, 0.7139, 0.4443], ["Sc", 0.9916, 0.7368, 0.9111], ["O", 0.5571, 0.2803, 0.1094], ["O", 0.0225, 0.6292, 0.3881], ["O", 0.8456, 0.9904, 0.095], ["Hf", 0.5001, 0.1208, 0.0368], ["Sc", 0.3658, 0.3401, 0.769], ["Hf", 0.0705, 0.2657, 0.862], ["N", 0.3221, 0.9134, 0.7096], ["O", 0.8008, 0.9846, 0.8071], ["O", 0.3127, 0.9833, 0.3584], ["Sc", 0.0564, 0.4597, 0.6505], ["O", 0.8439, 0.1149, 0.591], ["O", 0.4265, 0.1056, 0.2019], ["Sc", 0.3782, 0.6308, 0.1925]]}, "run_times": ["r²SCAN and HSE06 on the channel's crystal in our DFT code (4 atoms): 11 s on 16 vCPUs (Intel Xeon).", "melt, quench and vibrations of the glass with PET-MAD, 6 runs (103 atoms): 2,194 to 2,253 s each on 4 vCPUs (AMD EPYC).", "r²SCAN relaxation of the glass in our DFT code, 6 runs (103 atoms): 205 to 877 s each on 16 vCPUs (AMD EPYC, Intel Xeon).", "levels of the glass in our DFT code, once with HSE06 and twice with dielectric-dependent PBE0, 6 runs (103 atoms): 494 to 737 s each on 16 vCPUs (AMD EPYC, Intel Xeon).", "melt and quench of the insulator on the channel with PET-MAD, 10 runs (285 atoms): 763 to 2,072 s each on 16 vCPUs (AMD EPYC, Intel Xeon).", "r²SCAN relaxation of the stack in our DFT code, 10 runs (375 atoms): 367 to 863 s each on 16 vCPUs (AMD EPYC, Intel Xeon)."]}